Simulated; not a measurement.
{"formula": "AlSiSe3", "space_group": "P-31m", "property": "electronic permittivity and Born charges", "method": {"name": "HSE06 perturbation theory, with the ions held, on the structure from r²SCAN+rVV10", "program": "dft", "known_error": "In our tests of HSE06 on 19 crystals without moments, the electronic permittivity was typically 2% from the measured one, and at worst 35% too low."}, "notes": ["The indices and the reflectance, at normal incidence, hold well below the gap and above the vibrations, and the polarisability is by Clausius and Mossotti's relation. A single permittivity is a mean over directions, and the single index and the reflectance follow from the mean electronic permittivity. The principal indices are listed lowest first, and the birefringence is their spread.", "Tensors have x along a and y in the plane of a and b, and a Born tensor is that of the atom at its site's listed position, with a row for each direction of the field.", "The structure's stability wasn't tested in HSE06.", "The remaining notes are on the crystal's structure and ground state.", "The gap in r²SCAN+rVV10 is typically 20 to 30% too narrow, by our tests."], "values": {"electronic_permittivity": 6.77, "refractive_index": 2.6, "principal_refractive_indices": [2.172, 2.792, 2.792], "birefringence": 0.62, "reflectance_below_the_gap": 0.198, "electronic_polarisability_Å3_per_formula_unit": 17.9, "electronic_permittivity_tensor": [[7.8, 0, 0], [0, 7.8, 0], [0, 0, 4.72]], "born_charges_e": [{"site": "Al", "mean": 3.0, "tensor": [[3.66, 0, 0], [0, 3.66, 0], [0, 0, 1.68]]}, {"site": "Si", "mean": 1.84, "tensor": [[2.48, 0, 0], [0, 2.48, 0], [0, 0, 0.57]]}, {"site": "Se", "mean": -1.61, "tensor": [[-2.31, 0, 0.43], [0, -1.78, 0], [0.14, 0, -0.75]]}]}, "structure": {"cell": {"a": 6.278, "c": 6.681}, "sites": [["Al", "2c", "1/3", "2/3", 0], ["Si", "2e", 0, 0, 0.1672], ["Se", "6k", 0.3541, 0, 0.2447]], "relaxed_in": "r²SCAN+rVV10", "starting_structure": "a calculated one, made by putting other elements into a structure from the Materials Project or the Crystallography Open Database and relaxing it with the learned potential PET-OMat"}, "ground_state": {"method": "r²SCAN+rVV10", "program": "dft", "energy_above_hull_meV_per_atom": 1, "magnetic_order": "none"}, "run_times": {"this_property": ["HSE06 single point (10 atoms, 3×3×3 k-mesh): 17 s on 16 vCPUs (Intel Xeon).", "HSE06 DFPT permittivity and Born charges with their ground state (10 atoms, 3×3×3 k-mesh, further k-points of its own for the field's response): 2.1 min on 16 vCPUs (AMD EPYC).", "Together these used 39 vCPU-minutes."]}}